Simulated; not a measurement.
{"formula": "CoRhIr6", "space_group": "P4/mmm", "property": "Mössbauer parameters", "of": {"nucleus": "193Ir"}, "method": {"name": "r²SCAN", "program": "dft", "known_error": "These runs use the DFT code's usual PAW data, as the ground state did."}, "notes": ["The hyperfine field rests on the calculated magnetic order, leaves out its orbital and dipolar parts, which can be as large, and isn't given as a value. It has hardly been tested at this nucleus, and may be several times off.", "Spin–orbit coupling is left out, which can move the gradients at and beside Ir. In our tests it moved some heavy elements' by next to nothing, and Bi's in Bi₂Se₃ by over half.", "The gradients are those of the magnetic state, whose order, uneven filling of the orbitals or slight distortion can give a site a gradient or an asymmetry that the structure's symmetry forbids.", "A range runs over a site's atoms, which the magnetic state makes differ.", "The line was fitted to shifts from −2.26 to +0.26 mm/s, so one outside that range may be further off.", "The remaining notes are on the crystal's structure and ground state.", "r²SCAN puts the magnetic metals Cr, Fe and Co too low in energy beside many of their compounds, so one that has been made can seem unstable, most of all where that element is among its competing phases.", "r²SCAN can give a metal moments that are too large, or that the real one lacks, and can choose the wrong order."], "caution": "Some of these results are doubtful; see the notes after them.", "values": {"sites": {"Ir1": {"isomer_shift_mm_per_s": 0.36, "quadrupole_splitting_mm_per_s": -1.19, "Vzz_1e21_V_per_m2": -7.74, "asymmetry": 0.01, "Vzz_axis": "along c", "contact_hyperfine_field_T": null}, "Ir2": {"isomer_shift_mm_per_s": 0.28, "quadrupole_splitting_mm_per_s": -0.18, "contact_hyperfine_field_T": null}, "Ir3": {"isomer_shift_mm_per_s": {"from": 0.31, "to": 0.33}, "quadrupole_splitting_mm_per_s": {"from": -0.87, "to": -0.77}, "Vzz_1e21_V_per_m2": {"from": -5.6, "to": -5.0}, "asymmetry": {"from": 0.14, "to": 0.19}, "Vzz_axis": "at right angles to c", "contact_hyperfine_field_T": null}}, "mean_isomer_shift_mm_per_s": 0.32}, "structure": {"cell": {"a": 3.812, "c": 7.602}, "sites": [["Co", "1a", 0, 0, 0], ["Rh", "1b", 0, 0, 0.5], ["Ir", "1c", 0.5, 0.5, 0], ["Ir", "1d", 0.5, 0.5, 0.5], ["Ir", "4i", 0, 0.5, 0.2476]], "relaxed_in": "r²SCAN", "starting_structure": "a calculated one from the Alexandria database"}, "ground_state": {"method": "r²SCAN", "program": "dft", "energy_above_hull_meV_per_atom": 27, "magnetic_order": "antiferromagnetic"}, "notes_on_the_results": {"notes": ["The parameters are for atoms at rest. Velocities are for the γ ray of 73 keV. The splitting has the sign of eQVzz, for the ground level's tabulated quadrupole moment Q of +751 mb (Stone, IAEA, INDC(NDS)-0833, 2021). A site's number counts its element's sites in the structure's order.", "At Ir1 the calculation gives a contact hyperfine field of zero.", "At Ir2, a coarser mesh of k-points changes the quadrupole splitting by 0.07 mm/s.", "So its gradient, in 10²¹ V/m², isn't given as a value: Vzz = −1.12 along c and η = 0.49.", "At Ir2 the calculation gives a contact hyperfine field of zero.", "At Ir3, a coarser mesh of k-points changes the quadrupole splitting by 0.08 mm/s.", "At Ir3 the calculation gives a contact hyperfine field of size 0.0 to 6.4 T.", "By Löwdin's projections in the DFT code, Ir1's d orbitals hold 7.91 electrons, and dxy + dx²−y² − (dxz + dyz)/2 − dz² is +0.07, with z along the axis of Vzz; Ir2's d orbitals hold 7.89 electrons, and dxy + dx²−y² − (dxz + dyz)/2 − dz² is +0.03, with z along the axis of Vzz; Ir3's d orbitals hold 7.88 electrons, and dxy + dx²−y² − (dxz + dyz)/2 − dz² is +0.04, with z along the axis of Vzz. These counts move charge from anions to cations, so they compare only between sites with like neighbours, and to about 0.03 electron. A positive imbalance makes Vzz more positive, but uneven p orbitals, which aren't counted, often outweigh it.", "The isomer shift is against Ir metal, from the density at the nucleus by a straight line that is fitted to the measured shifts of 7 sites. So few sites make the known error itself unsure, and five of them are complex ions, which we calculated in salts of our own choice."]}, "run_times": {"this_property": ["r²SCAN single point with electric field gradients (16 atoms, 882 k-points, spin-polarised): 4.4 min on 16 vCPUs (Intel Xeon).", "r²SCAN single point with electric field gradients on a coarser k-mesh as a check (16 atoms, 400 k-points, spin-polarised): 2.5 min on 16 vCPUs (Intel Xeon).", "r²SCAN single point (16 atoms, 400 k-points, spin-polarised): 46 s on 16 vCPUs (AMD EPYC).", "Together these used 2.0 vCPU-hours."]}}